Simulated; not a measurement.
{"formula": "CaSnO3", "space_group": "Imma", "property": "elastic stiffness", "method": {"name": "r²SCAN, from the stresses under strains of about 1% with the atoms relaxed, at 0 K", "program": "dft", "known_error": "In our tests of r²SCAN on semiconductors and insulators without moments, the bulk modulus was typically 6% from the measured one (167 crystals), and the shear modulus 4%, mostly too high (57)."}, "notes": ["The constants are the independent ones, in Voigt's notation, with x along a and y in the plane of a and b.", "The first three moduli are a polycrystal's, as Hill's means of Reuss's and Voigt's bounds, and they give the sound speeds and the Debye temperature. The hydrostatic bulk modulus is a single crystal's, in the limit of zero pressure. The minimum conductivity is Cahill's estimate of what vibrations alone would carry in the same solid fully disordered, at high temperature, and isn't the crystal's.", "An elastically stable crystal can still have unstable vibrations.", "The values leave out spin–orbit coupling.", "The remaining notes are on the crystal's structure and ground state.", "The gap in r²SCAN is typically 20 to 30% too narrow, by our tests."], "structure": {"cell": {"a": 5.64, "b": 7.916, "c": 5.608}, "sites": [["Ca", "4e", 0, 0.25, 0.4782], ["Sn", "4a", 0, 0, 0], ["O", "4e", 0, 0.25, 0.8907], ["O", "8g", 0.25, 0.0618, 0.25]], "relaxed_in": "r²SCAN", "starting_structure": "a calculated one from the Open Quantum Materials Database"}, "values": {"bulk_modulus_GPa": 168, "shear_modulus_GPa": 81.3, "young_modulus_GPa": 210, "poisson_ratio": 0.29, "elastically_stable": true, "elastic_constants_GPa": {"C11": 287, "C12": 85.3, "C13": 115, "C22": 282, "C23": 114, "C33": 327, "C44": 72.1, "C55": 78.9, "C66": 66.4}, "density_g_per_cm3": 5.49, "hydrostatic_bulk_modulus_GPa": 167, "bulk_modulus_bounds_GPa": [167, 169], "shear_modulus_bounds_GPa": [80.2, 82.3], "universal_anisotropy_index": 0.14, "bulk_over_shear_modulus": 2.07, "young_moduli_along_x_y_z_GPa": [238, 234, 256], "linear_compressibilities_along_x_y_z_per_TPa": [2.21, 2.27, 1.49], "longitudinal_sound_speed_km_per_s": 7.1, "transverse_sound_speed_km_per_s": 3.85, "mean_sound_speed_km_per_s": 4.29, "debye_temperature_K": 551, "minimum_lattice_thermal_conductivity_W_per_m_K": 1.5}, "measured": ["Measured on CaSnO3 (Pnma): bulk modulus 166 GPa (powder, ultrasonic interferometry).", "Measured on CaSnO3 (GdFeO3-type perovskite, Pnma): bulk modulus 163 GPa (isothermal, from high-pressure compression).", "Measured on CaSnO3 (Pnma): bulk modulus 162.6 GPa (single crystal, single-crystal X-ray diffraction under pressure).", "Measured on CaSnO3 (perovskite type, Pnma): density 5.572 g/cm³ (X-ray cell volume).", "Measured on CaSnO3 (orthorhombic, Pnma): longitudinal speed of sound 6.97 km/s (polycrystal).", "Measured on CaSnO3 (Pnma): shear modulus 88 GPa (powder, ultrasonic interferometry).", "Measured on CaSnO3 (Pnma): shear modulus 89.3 GPa (powder, ultrasonic interferometry).", "Measured on CaSnO3 (perovskite structure, Pnma): transverse speed of sound 3.87 km/s (polycrystal)."], "ground_state": {"method": "r²SCAN", "program": "dft", "energy_above_hull_meV_per_atom": 30, "magnetic_order": "none"}, "notes_on_the_results": {"notes": ["The remaining notes are on the crystal's structure and ground state.", "The crystal lies 30 meV per atom above another structure of this formula, a measured one (COD 9015404) in space group Pnma."]}, "run_times": {"this_property": ["r²SCAN relaxation in a fixed cell for the elastic constants, 6 runs (10 atoms, 5×5×5 k-mesh, 4 steps): 7 to 10 s each on 16 vCPUs (AMD EPYC), summing to 50 s.", "r²SCAN relaxation in a fixed cell for the elastic constants (10 atoms, 5×5×5 k-mesh, 1 step): 10 s on 4 vCPUs (AMD EPYC).", "Together these used 14 vCPU-minutes."]}}